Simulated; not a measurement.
{"material": "Ruddlesden–Popper Sr₅Ti₄O₁₃, as a (001) film at 0% biaxial strain", "wanted": "its permittivity, soft modes and gap, as a capacitor's dielectric", "series": ["Ruddlesden–Popper Sr₅Ti₄O₁₃, as a (001) film under biaxial strain: the strain changes", "Ruddlesden–Popper Srₙ₊₁TiₙO₃ₙ₊₁, as a (001) film at 0% biaxial strain: n changes"], "method": "Plane-wave PAW DFT in VASP 6.6.1 (a patched build, r10), at 0 K and without spin, in a neutral periodic cell, Sr₁₀Ti₈O₂₆. It has a cutoff of 600 eV, mostly the GW potentials, a correction for Pulay stress, and 16 k-points, moved a quarter of a step off Γ. The learned potential PET-MAD searched for distortions from 33 shaken starts, and PBEsol relaxed its lowest 2 minima and went on from the lowest. Each functional relaxed the atoms and the lattice itself, and went on downhill wherever a vibration at Γ was unstable, alone or with a strain, whose stiffness was taken from the learned potential. So only distortions with this cell's period were tried. The film is a bulk cell with no surfaces, which can stretch and shear out of its plane. Its strain is counted from the stress-free cell's lattice in the same functional, made tetragonal at its own volume, and is positive in tension. Force constants are by central differences: along all 129 directions in PBEsol, and along the soft and polar ones (30 in r²SCAN+rVV10 and 29 in the LDA) in the others, with PBEsol's between the rest. Optical permittivities and Born charges are by perturbation theory, which VASP doesn't have for meta-GGAs. So each permittivity that is labelled r²SCAN+rVV10 has that functional's structure and forces, but PBEsol's optical part and Born charges on that structure. For fields of 1 MV/cm, the atoms are relaxed at fixed strain under the field's forces on their zero-field Born charges, with the symmetry that the field leaves. Gaps are on a finer mesh through Γ. A hybrid's is for the r²SCAN+rVV10 structure, as PBEsol's gap there plus the hybrid's change from it on a coarse mesh. The dielectric-dependent hybrid is PBE0 with its share of exact exchange set to 1 over PBEsol's mean optical permittivity there.", "definitions": "Permittivities are relative and at fixed strain, for one domain with classical ions at 0 K, and have no part from moving walls, hopping defects or carriers. a, b and c are the conventional axes of the ideal Ruddlesden–Popper structure, as this cell deforms them. Where it shears them, values along a, b and c are along the three perpendicular directions that lie nearest to them. A mean is a third of the trace. A numerical range is for every force constant being 0.1 eV/Å² stiffer or softer, and a permittivity is given as over a value where a direction that carries a dipole is too flat to resolve. The permittivity between two fields is the change in electric displacement over the change in field, each applied to the relaxed cell. An axis's soft mode is the lowest transverse vibration that gives at least a tenth of the ions' permittivity along it, or else the one that gives most. Where several give about a tenth, a slight change in the forces can change which that is. Even with no strain, a film's plane can split equal vibrations, and so their share. Vibrations within 5 per cm of each other count as one. A negative frequency is an imaginary one. A polar distortion is one that allows a polarisation which the ions on their ideal sites wouldn't, and may be only a dopant's off-centring. Shifts are from the nearest ideal sites, less the anions' mean shift. Their polarisation has no part from the electrons, and includes that of the atoms that move around a dopant or vacancy, which isn't ferroelectricity. Space groups hold within 0.012 Å, and coordinations are Hoppe's effective ones. A cell's framework is the bonds of the cations on Ti's sites, up to 1.3 times each one's mean length. The cell counts as its phase while it keeps most of the ideal framework's bonds, gains few others, and keeps roughly its shape, so it may be tilted, distorted, or rebuilt around a dopant.", "known_errors": ["Against measurements, where the first method is judged by marks that were set beforehand. In these checks alone, a cell with any polar distortion counts as having a 1/ε of 0, since none of the measured crystals is ferroelectric.", "1/ε of titanates and KTaO₃ at room temperature, in r²SCAN+rVV10, PBEsol and the LDA: 5 values are off by a mean 46%, 61% and 32%, or with signs −43%, −61% and −12% (mark 20%). That misses. Scored again afterwards, with each polar cell's own permittivity: 5 values are off by a mean 36%, 42% and 32%, or with signs −33%, −41% and −12%.", "1/ε of rutile, titanates and BaZrO₃ under 50 K, in r²SCAN+rVV10, PBEsol and the LDA: 6 values are off by a mean 32%, 49% and 31%, or with signs −27%, −49% and −2.7% (mark 20%). That misses.", "1/ε between undoped oxides or their axes, in r²SCAN+rVV10, PBEsol and the LDA: 20 changes are off by 23%, 24% and 26% of their mean size (mark 50%); the sign is right in 20, 20 and 20 of 20 (mark 80%). That passes. Scored again afterwards, with each polar cell's own permittivity: 20 changes are off by 24%, 26% and 26% of their mean size; the sign is right in 20, 19 and 20 of 20.", "Whether a crystal, alloy or strained film is ferroelectric when cold, in r²SCAN+rVV10, PBEsol and the LDA: it's right in 17, 15 and 17 of 19 (mark 80%). That passes.", "Anatase's soft mode under strain, with no measurement on strained rutile, in r²SCAN+rVV10, PBEsol and the LDA: 3 changes are off by 113%, 121% and 62% of their mean size (mark 50%); the sign is right in 3, 3 and 3 of 3 (mark 100%). That misses.", "SrTiO₃'s permittivity between ±1 MV/cm at room temperature, from a fit that is probably extrapolated, and which of two directions in rutile a field lowers more, in r²SCAN+rVV10, PBEsol and the LDA: 1 value is off by 39%, 54% and 17%, or with signs 39%, 54% and 17% (mark 30%); the sign is right in 1, 1 and 1 of 1 (mark 100%). That misses.", "Undoped oxides' soft modes at room temperature, in r²SCAN+rVV10, PBEsol and the LDA: 11 values are off by a mean 17%, 27% and 15%, or with signs −14%, −27% and −9% (mark 15%). That misses.", "Lattice constants from rutile to RuO₂, IrO₂ and SnO₂, in r²SCAN+rVV10, PBEsol and the LDA: 6 changes are off by 10%, 17% and 16% of their mean size (mark 20%); the sign is right in 6, 6 and 6 of 6 (mark 100%). That passes.", "Undoped oxides' lattice constants at room temperature, in r²SCAN+rVV10, PBEsol and the LDA: 12 values are off by a mean 0.2%, 0.3% and 1.2%, or with signs −0.2%, −0.3% and −1.2% (mark 0.5%). That passes.", "Undoped oxides' optical permittivity, which for the first method is PBEsol's on its structure, in r²SCAN+rVV10, PBEsol and the LDA: 7 values are off by a mean 15%, 16% and 15%, or with signs 15%, 16% and 15% (mark 10%). That misses.", "Undoped oxides' gaps, mostly optical ones, in HSE06, the dielectric-dependent hybrid, r²SCAN+rVV10, PBEsol and the LDA: 18 values are off by a mean 8%, 6%, 29%, 42% and 40%, or with signs −2.6%, 3.0%, −29%, −42% and −40% (mark 10%); 11 changes are off by 38%, 20%, 38%, 48% and 43% of their mean size (mark 50%); the sign is right in 10, 11, 10, 9 and 10 of 11 (mark 80%). That passes.", "A ferroelectric cell's permittivity is that of one frozen domain. So a dopant or strain that makes it more polar can lower it here, and yet raise it at room temperature, by bringing the Curie point nearer. No such permittivity has a check against measurements.", "A finer k-mesh moved a soft mode's force constant by up to 0.1 eV/Å² in rutile, anatase and SrTiO₃, which is about 3% of a permittivity of 100, and 30% of one of 1,000. Equivalent axes can differ by as much. Four cases were repeated whole on finer meshes, which moved their gaps by under 1%.", "In the first 63 repeats in Quantum ESPRESSO, with other potentials, PBEsol's 1/ε differed by a median 3%. Soft crystals differed more: KTaO₃'s permittivity was about 330 here and 2,500 there, and BaO's 109 and 75.", "The learned potential slightly favours polar forms. Of the first 135 cells that were searched again from another seed, two ended lower, by 1 and 4 meV per formula unit. "], "doubts": ["Some of these results are doubtful; see the notes after them."], "static_permittivity_normal_to_the_film": {"r²SCAN+rVV10": 48.4, "LDA": 44.3}, "principal_static_permittivities": {"r²SCAN+rVV10": [48.4, 530, 610], "LDA": [44.3, 269, 306]}, "normal to the film": {"static_permittivity's_numerical_range": {"r²SCAN+rVV10": [47.6, 49.4], "LDA": [43.6, 45.1]}, "permittivity_between_fields_of_±1_MV_per_cm": {"r²SCAN+rVV10": 48.2, "LDA": 44.1}, "polarisation_gained_in_each_field_uC_per_cm2": {"r²SCAN+rVV10": [4.18, 4.18], "LDA": [3.82, 3.82]}, "energy_stored_in_each_field_J_per_cm3": {"r²SCAN+rVV10": [2.09, 2.09], "LDA": [1.9, 1.9]}}, "gap_eV": {"r²SCAN+rVV10": 2.25, "LDA": 1.84, "HSE06": 3.38, "dielectric-dependent hybrid": 3.39}, "dielectric-dependent_hybrid's_share_of_exact_exchange": 0.172, "space_group": {"r²SCAN+rVV10": "Ccce", "PBEsol": "Ccc2, with a polar distortion", "LDA": "Ccce"}, "a_b_c_A": {"r²SCAN+rVV10": [3.893, 3.893, 35.888], "LDA": [3.848, 3.848, 35.519]}, "angles_deg": {"r²SCAN+rVV10": [90.0, 90.0, 90.0], "LDA": [90.0, 90.0, 90.0]}, "volume_per_formula_unit_A3": {"r²SCAN+rVV10": 271.91, "LDA": 262.95}, "polarisation_of_the_ions'_shifts_by_formal_charges_uC_per_cm2": {"r²SCAN+rVV10": 0.0, "LDA": 0.0}, "as_a_film": {"energy_over_the_stress-free_cell_meV_per_formula_unit": {"r²SCAN+rVV10": 0.0, "LDA": 0.0}}, "what_explains_them_in_r²SCAN+rVV10": {"by_element": {"Sr": {"shortest_bond_A": 2.474, "coordination": 10.6, "largest_shift_A": 0.02}, "Ti": {"shortest_bond_A": 1.945, "coordination": 6.0, "largest_shift_A": 0.05}, "O": {"largest_shift_A": 0.11}}, "framework's_bonds": {"ideal": 48, "lost": 0, "new": 0}, "valence_edge": {"elements'_shares": {"O": 0.98}}, "conduction_edge": {"elements'_shares": {"Ti": 0.95}}}, "r²SCAN+rVV10_structure": {"cell_A": [[3.893, 3.893, 0.0], [3.893, -3.893, 0.0], [-1.946, -1.946, -17.944]], "fractional_positions": {"Sr": "0.2128 0.5000 0.4256; 0.1080 0.5000 0.2159; 0.0000 0.5000 0.0000; 0.7128 0.0000 0.4256; 0.2872 0.0000 0.5744; 0.6080 0.0000 0.2159; 0.3920 0.0000 0.7841; 0.5000 0.0000 0.0000; 0.7872 0.5000 0.5744; 0.8920 0.5000 0.7841", "Ti": "0.3360 0.5000 0.6719; 0.4455 0.5000 0.8910; 0.1640 0.0000 0.3281; 0.8360 0.0000 0.6719; 0.0545 0.0000 0.1090; 0.9455 0.0000 0.8910; 0.6640 0.5000 0.3281; 0.5545 0.5000 0.1090", "O": "0.0852 0.2518 0.6739; 0.0887 0.7518 0.6739; 0.2092 0.2365 0.8912; 0.1821 0.7365 0.8912; 0.2818 0.5000 0.5635; 0.3913 0.5000 0.7825; 0.4148 0.2482 0.3261; 0.5852 0.2482 0.6739; 0.2908 0.2635 0.1088; 0.7092 0.2635 0.8912; 0.2182 0.0000 0.4365; 0.7818 0.0000 0.5635; 0.1087 0.0000 0.2175; 0.8913 0.0000 0.7825; 0.0000 0.0000 0.0000; 0.4113 0.7482 0.3261; 0.5887 0.7482 0.6739; 0.3179 0.7635 0.1088; 0.6821 0.7635 0.8912; 0.9113 0.7518 0.3261; 0.9148 0.2518 0.3261; 0.8179 0.7365 0.1088; 0.7908 0.2365 0.1088; 0.7182 0.5000 0.4365; 0.6087 0.5000 0.2175; 0.5000 0.5000 0.0000"}}, "notes_on_the_results": {"doubts": ["The cell has a polar distortion in PBEsol but not in r²SCAN+rVV10 and the LDA, so their static permittivities lie on opposite sides of a polar instability.", "In PBEsol the cell is polar, so its permittivity may be a frozen ferroelectric's, and far from that at room temperature."]}, "run_times": ["a search with the learned potential PET-MAD, 2 runs (44 atoms): 276 to 336 s each on 16 vCPUs (AMD EPYC).", "PBEsol relaxation in VASP, 10 runs (44 atoms): 771 to 1,420 s each on 32 vCPUs (AMD EPYC, Intel Xeon).", "PBEsol forces on displaced atoms in VASP, 24 runs (44 atoms): 1,042 to 4,051 s each on 32 vCPUs (AMD EPYC, Intel Xeon).", "r²SCAN+rVV10 relaxation in VASP, 2 runs (44 atoms): 5,275 to 5,546 s each on 32 vCPUs (AMD EPYC).", "PBEsol permittivity and Born charges by perturbation theory in VASP, 3 runs (44 atoms): 4,091 to 7,466 s each on 32 vCPUs (AMD EPYC, Intel Xeon).", "r²SCAN+rVV10 forces on displaced atoms in VASP, 22 runs (44 atoms): 830 to 2,172 s each on 32 vCPUs (AMD EPYC, Intel Xeon).", "r²SCAN+rVV10 relaxation under constant forces in VASP, 2 runs (44 atoms): 2,032 to 3,607 s each on 32 vCPUs (AMD EPYC).", "r²SCAN+rVV10 levels on a fine mesh in VASP (44 atoms): 686 s on 32 vCPUs (AMD EPYC).", "PBEsol relaxation under constant forces in VASP, 2 runs (44 atoms): 1,254 to 1,271 s each on 32 vCPUs (AMD EPYC).", "PBEsol levels on a fine mesh in VASP, 3 runs (44 atoms): 337 to 671 s each on 32 vCPUs (AMD EPYC, Intel Xeon).", "LDA relaxation in VASP, 3 runs (44 atoms): 591 to 2,562 s each on 32 vCPUs (AMD EPYC, Intel Xeon).", "LDA forces on displaced atoms in VASP, 6 runs (44 atoms): 1,341 to 2,112 s each on 32 vCPUs (AMD EPYC).", "LDA permittivity and Born charges by perturbation theory in VASP (44 atoms): 6,872 s on 32 vCPUs (Intel Xeon).", "LDA relaxation under constant forces in VASP (44 atoms): 727 s on 32 vCPUs (AMD EPYC).", "LDA levels on a fine mesh in VASP (44 atoms): 399 s on 32 vCPUs (AMD EPYC).", "HSE06 single point in VASP, 2 runs (44 atoms): 2,619 to 2,652 s each on 32 vCPUs (AMD EPYC, Intel Xeon).", "dielectric-dependent hybrid single point in VASP (44 atoms): 2,080 s on 32 vCPUs (AMD EPYC)."]}